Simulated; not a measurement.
{"formula": "BeGeAs2", "space_group": "I-42d", "property": "Seebeck coefficient against doping and temperature", "of": {"carriers": "holes"}, "method": {"name": "Boltzmann equation at a constant relaxation time, on r²SCAN's bands with spin–orbit coupling", "program": "The DFT code and BoltzTraP2 26.3.1", "known_error": "In our tests on 18 doped crystals with gaps under 1 eV in r²SCAN, it missed 76 measured coefficients by 24 μV/K in the median, and nine in ten by under 100."}, "notes": ["BoltzTraP2 interpolated the bands from 299 k-points that symmetry leaves distinct, and misses further points near the edges by about 1 meV.", "Each mass is that of one parabolic band with as many holes and the same conductivity or Seebeck coefficient. Those are of the holes alone, and count the undoped crystal's own among them.", "The values without an axis are for grains of all orientations side by side.", "While one sign of carrier conducts, the coefficient depends on how the relaxation time changes with energy, and not on its length. The second set of values has scattering in proportion to the density of states, which in doped crystals missed measurements by more, nearly always falling short, and sometimes had the wrong sign.", "Doping only moves the Fermi level in the static crystal's bands, which is crude at 10²¹ per cm³. Phonon drag and polarons are left out, and whether the crystal can be so doped or so heated isn't calculated."], "caution": "Some of these results are doubtful; see the notes after them.", "structure": {"cell": {"a": 5.4, "c": 10.849}, "sites": [["Be", "4a", 0, 0, 0], ["Ge", "4b", 0, 0, 0.5], ["As", "8d", 0.2217, 0.25, 0.125]], "relaxed_in": "r²SCAN", "starting_structure": "a calculated one from the Materials Project"}, "values": {"net_doping_per_cm3": [1e+18, 1e+19, 1e+20, 1e+21], "seebeck_coefficient_microvolt_per_K": {"300 K": [426, 238, 96, 34], "600 K": [541, 346, 174, 66], "900 K": [491, 415, 232, 95]}, "seebeck_coefficient_with_scattering_by_density_of_states_microvolt_per_K": {"300 K": [332, 162, 46, 17], "600 K": [452, 260, 102, 32], "900 K": [406, 325, 151, 48]}, "seebeck_coefficient_by_axis_microvolt_per_K": {"a": {"300 K": [425, 237, 96, 34], "600 K": [541, 346, 174, 66], "900 K": [473, 414, 232, 95]}, "c": {"300 K": [428, 240, 96, 35], "600 K": [542, 348, 175, 67], "900 K": [529, 417, 233, 96]}}, "conductivity_over_relaxation_time_1e18_per_ohm_m_s": {"300 K": [0.079, 0.78, 7.2, 64], "600 K": [0.073, 0.73, 7.0, 63], "900 K": [0.084, 0.7, 6.8, 62]}, "conductivity_over_relaxation_time_by_axis_1e18_per_ohm_m_s": {"a": {"300 K": [0.081, 0.8, 7.4, 65], "600 K": [0.075, 0.75, 7.2, 64], "900 K": [0.087, 0.71, 6.9, 63]}, "c": {"300 K": [0.074, 0.74, 6.9, 62], "600 K": [0.07, 0.7, 6.7, 61], "900 K": [0.079, 0.67, 6.5, 61]}}, "undoped_seebeck_coefficient_microvolt_per_K": {"600 K": 52, "900 K": 50}, "undoped_seebeck_coefficient_with_scattering_by_density_of_states_microvolt_per_K": {"600 K": 19, "900 K": 19}, "undoped_seebeck_coefficient_by_axis_microvolt_per_K": {"a": {"600 K": -23, "900 K": -2}, "c": {"600 K": 267, "900 K": 195}}, "undoped_conductivity_over_relaxation_time_1e18_per_ohm_m_s": {"600 K": 0.0016, "900 K": 0.046}, "undoped_conductivity_over_relaxation_time_by_axis_1e18_per_ohm_m_s": {"a": {"600 K": 0.0018, "900 K": 0.051}, "c": {"600 K": 0.0012, "900 K": 0.037}}, "undoped_carriers_of_each_sign_per_cm3": {"600 K": 1.1e+16, "900 K": 3.5e+17}, "fermi_level_below_the_valence_band_top_eV": {"300 K": [-0.05, 0.02, 0.13, 0.41], "600 K": [-0.17, -0.05, 0.1, 0.4], "900 K": [-0.32, -0.14, 0.06, 0.39]}, "conductivity_mass_in_electron_masses": {"300 K": [0.36, 0.36, 0.39, 0.44], "600 K": [0.38, 0.39, 0.4, 0.45], "900 K": [0.4, 0.41, 0.41, 0.45]}, "seebeck_mass_in_electron_masses": {"300 K": [0.59, 0.62, 0.74, 1.1], "600 K": [0.73, 0.74, 0.82, 1.1], "900 K": [0.84, 0.85, 0.91, 1.1]}, "highest_power_factor_over_relaxation_time_1e10_W_per_m_K2_s": {"300 K": 7.8, "600 K": 28, "900 K": 57}, "doping_at_that_power_factor_per_cm3": {"300 K": 7e+20, "600 K": 7e+20, "900 K": 9e+20}, "seebeck_coefficient_at_that_power_factor_microvolt_per_K": {"300 K": 42, "600 K": 80, "900 K": 101}, "with_a_coefficient_of_at_least_100_microvolt_per_K": {"highest_power_factor_over_relaxation_time_1e10_W_per_m_K2_s": {"300 K": 6.6, "600 K": 27}, "doping_at_that_power_factor_per_cm3": {"300 K": 9e+19, "600 K": 4e+20}, "seebeck_coefficient_at_that_power_factor_microvolt_per_K": {"300 K": 101, "600 K": 100}}, "gap_of_these_bands_eV": 0.82}, "ground_state": {"method": "r²SCAN", "program": "dft", "energy_above_hull_meV_per_atom": 0, "magnetic_order": "none"}, "notes_on_the_results": {"notes": ["The undoped crystal's own electrons and holes change the coefficient by 10 μV/K or more up to 10¹⁸ per cm³ at 900 K, and the second set's often at heavier doping and lower temperature too. Those values hang on the gap, and on giving electrons and holes the same relaxation time. r²SCAN usually makes a gap too narrow. HSE06 gives these bands a gap of 1.19 eV.", "The bands have a gap of 0.82 eV, against a gap of 0.92 eV without spin–orbit coupling.", "Within 0.3 eV of their top, the valence bands have maxima at Γ (one valley) and at Γ (one valley, 0.02 eV lower).", "The undoped values hang on the gap, and the coefficient above all on the assumption that electrons and holes have the same relaxation time. At 600 K they hold only for a perfect crystal, since a real one's defects can outnumber so few carriers. At 300 K the gap is too wide for the sums to give them.", "The highest power factor is sought among the dopings of 10¹⁷ to 10²¹ per cm³ that give the coefficient the carriers' own sign, and leave the Fermi level within 0.5 eV of the gap. At 300 and 600 K its coefficient is under 100 μV/K in size, so the carriers' own conduction of heat would leave a poor thermoelectric.", "The remaining notes are on the crystal's structure and ground state.", "At its size, the gap in r²SCAN is typically 20 to 40% too narrow, by our tests, and can be under half the real one."]}, "run_times": {"this_property": ["r²SCAN+SOC single point with band energies, 4 runs (8 atoms, 147 k-points): from 13 s (bands at 26 k-points) to 37 s (bands at 160 k-points) on 16 vCPUs (AMD EPYC), summing to 92 s.", "BoltzTraP2, band interpolation and Boltzmann transport (8 atoms, 14 bands, 299 irreducible k-points): 13 s on 4 vCPUs (AMD EPYC).", "BoltzTraP2, band interpolation and search for valleys (8 atoms, 14 bands, 299 irreducible k-points): 12 s on 4 vCPUs (AMD EPYC).", "Together these used 26 vCPU-minutes."]}}